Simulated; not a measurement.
{"film": "amorphous In–Ga–Zn oxide (In:Ga:Zn = 1:3:2)", "defect": "one added H", "method": "Plane-wave PAW DFT in VASP 6.6.1, with the potentials In_d, Ga_d_GW, Zn, O and H, at 450 eV, in a periodic amorphous cell of about 72 metal atoms, made self-consistent at the one k-point (¼, ¼, ¼). Each run begins with a rough one in PBEsol, which in a charged cell gives a BRMIX warning, as it starts from neutral atoms. Every run is a single point at a structure that r²SCAN relaxed in our DFT code, in a cell that a learned potential had quenched. A defect's structure is a minimum from a search about one site. It needn't be the lowest there, nor its charge the stable one. The cell has one defect for about 100 O, and a uniform background cancels any charge. Its O are matched to the perfect film's by the least movement, which also names any vacant site, and a distance from the defect is from the nearest of that site and its H. r²SCAN and LAK are meta-GGAs, and HSE06 is a screened hybrid. A shift is a core electron's binding energy, as XPS sees it, less its element's mean in the perfect cell. An initial-state shift has no hole, and is that of the depth of r²SCAN's 1s level, for the metals too. A shift with the hole comes from the cost in total energy of taking an electron from one atom's O 1s, In 3d, Ga 2p or Zn 2p shell and out of the cell, while the valence electrons relax, without spin, and the atoms and the other core electrons are held. That cost less the 1s level's depth is set against its mean over eight O, or two atoms of that metal, drawn at random from the perfect cell, and the difference is added to the initial-state shift. A defect's cell is aligned with the perfect one on the levels of the half of the atoms that lie furthest from the defect. The atoms described are any hydroxyl's O, the nearest metal to any H on metal and, where electrons are trapped, the nearby metal or pair of metals whose spheres gain most s electrons in r²SCAN. Beside an H, those must also match the metals that hold the electrons in our DFT code. If that leaves no O or no metal, the most changed one is added, which is that within 4 Å whose 1s level the defect moves most, up or down. In, Ga and Zn count as bonded to O within 2.65, 2.35 and 2.5 Å, and to H within 2.45, 2.2 and 2.25, and H to O within 1.3.", "film's_making": "The film is modelled by 8 cubic, periodic and stoichiometric cells of 168 atoms, with no surface and no hydrogen of their own. A learned potential cooled each from a melt, at 10 K/ps from 1,900 to 700 K, at no pressure. r²SCAN relaxed the cells to zero pressure, though a cube keeps a shear stress of about 1 GPa, and aged them: it put a vacancy (neutral, and +2) or a proton at each O, or a hydride beside each metal atom, relaxed, undid that and relaxed again, and kept any form that was over 0.04 eV lower with no O–O or metal–metal bond. A wider search can still find lower ones. A sputtered or ALD film isn't made so, and its structure may differ.", "known_errors": "An initial-state shift can have the wrong sign beside a defect: in our first 450 or so defects, r²SCAN's hole added 0.4 to 1.0 eV at a hydroxyl, and took 0.3 to 1.0 eV from a metal with trapped electrons, 0.2 ± 0.1 from a hydride's metal and 0.1 ± 0.2 from an O beside a vacancy. Beside a charged defect that was alone, with no free carriers, the shifts would be roughly 0.2 eV higher for each positive charge and lower for each negative one, which can be 100% of them, and that isn't added. The few drawn atoms leave the zero of the shifts with a hole unsure by about 0.04 eV, or 8% of a shift of 0.5 eV. In five defects' cells, a cutoff of 600 eV or four k-points moved r²SCAN's shifts by at most 0.01 eV, or 2% of their mean size. Between gases, such shifts were within about 5% of those of PySCF with all electrons, though each metal had only two or three gases. No larger cell was tried, and no second code has repeated a film.", "lab_check": "Against hydroxyls' measured O 1s shifts in eight crystalline hydroxides and oxyhydroxides, r²SCAN's were 14% (0.16 eV) off on average, mostly too small, which passes our bar of 25%. LAK's and HSE06's were 12% off. In amorphous InGaZnO₄, ZnGa₂O₄ and ZnAl₂O₄, seven separations of O 1s from a metal's line, less the same in that metal's own oxide, were 92% (0.23 eV) off in r²SCAN, which misses that bar, though the sources themselves scatter by 0.1 to 0.3 eV. The shifts of metal–metal bonds in GaSe and InSe had the right sign and were 33% too small, but are too few for a test. No shift at a vacancy or a hydride was checked.", "series": "XPS shifts: added H atoms in amorphous In–Ga–Zn oxide (In:Ga:Zn = 1:3:2)", "cell": {"name": "cell 7, site 80", "atoms_with_no_defect": "In12 Ga36 Zn24 O96", "side_Å": 12.93, "film's_density_g/cm³": 5.48}, "charge": "+1", "hydrogen_is": "a hydroxyl", "atoms_within_4_Å_of_the_defect_or_described_below,_by_their_numbers_in_this_cell,_xyz_in_Å": "H 168: 0.00 0.00 0.00; O 86: 0.69 0.73 0.07; O 113: -1.17 -1.12 0.29; Ga 23: -0.13 2.39 0.37; In 6: 2.32 0.36 -1.27; In 9: -0.48 -1.29 2.31; O 80: 2.27 -1.65 -0.75; Ga 44: -1.40 -2.47 -0.95; O 100: 0.93 0.39 -2.90; O 125: 1.14 -0.08 2.92; O 123: -1.11 2.87 -1.13; Zn 64: -3.20 -0.77 0.07; O 144: -0.65 2.48 2.08; Zn 54: 2.72 0.66 2.00; O 137: 0.92 -2.85 1.70; O 153: -0.55 -2.38 -2.55; Ga 16: 2.52 -2.48 0.90; O 97: -2.21 -0.26 2.91; O 161: -3.50 1.07 -0.61; Ga 29: -2.56 2.00 -1.89; Ga 35: 0.45 -1.24 -3.57; O 106: 3.56 1.35 0.23; O 158: 1.20 3.64 -0.08; O 134: -1.83 1.12 -3.28", "atoms": [{"line": "O 1s of atom 86", "is": "a hydroxyl's O", "neighbours_(and_how_many_O_each_metal_has)": "Ga at 1.88 Å (4 O), In at 2.14 Å (5 O); H at 1.007 Å", "from_the_defect_Å": 1.01, "in_the_perfect_film": "Ga at 1.82 Å (4 O), Zn at 2.04 Å (4 O), In at 2.07 Å (5 O)", "moved_from_there_Å": 0.39, "initial-state_shift_in_r²SCAN_eV": 0.74, "of_which_the_change_from_the_perfect_film_eV": 1.2, "shift_with_the_hole_eV": {"r²SCAN": 1.23, "LAK": 1.34, "HSE06": 1.25}}, {"line": "Zn 2p of atom 54", "is": "the most changed metal within 4 Å", "neighbours": "O at 1.97, 2.04, 2.08 and 2.16 Å; nearest metal Ga at 3.15 Å", "from_the_defect_Å": 3.43, "in_the_perfect_film": "O at 1.95, 2.02, 2.04 and 2.15 Å; nearest metal In at 3.08 Å", "moved_from_there_Å": 0.44, "initial-state_shift_in_r²SCAN_eV": 0.49, "of_which_the_change_from_the_perfect_film_eV": 0.47, "shift_with_the_hole_eV": {"r²SCAN": 0.51, "LAK": 0.6, "HSE06": 0.53}}], "other_atoms_within_4_Å": {"columns": "the atom (and its neighbours), its distance from the defect in Å, its initial-state shift in r²SCAN, and the change in that from the perfect film, in eV", "rows": ["O 113 (InGaZn) 1.65 -0.05 0.61", "Ga 23 (4 O) 2.42 0.12 0.39", "In 6 (5 O) 2.67 0.18 0.38", "In 9 (5 O) 2.69 -0.10 0.34", "O 80 (In2Ga) 2.91 -0.01 0.35", "Ga 44 (4 O) 3.00 -0.22 0.17", "O 100 (InGa2) 3.07 0.09 0.05", "O 125 (InGaZn) 3.14 -0.17 0.16", "O 123 (Ga2Zn) 3.28 0.22 0.11", "Zn 64 (4 O) 3.30 -0.14 0.16", "O 144 (GaZn2) 3.30 -0.21 0.10", "O 137 (In2Ga) 3.45 -0.18 0.39", "O 153 (Ga2Zn) 3.53 0.11 0.06", "Ga 16 (4 O) 3.65 -0.01 0.35", "O 97 (InGaZn) 3.66 -0.29 0.15", "O 161 (Ga2Zn) 3.71 0.62 0.07", "Ga 29 (4 O) 3.76 0.13 0.06", "Ga 35 (4 O) 3.81 -0.02 0.04", "O 106 (In2GaZn) 3.81 0.49 0.39", "O 158 (InGaZn) 3.83 0.25 0.20", "O 134 (Ga2Zn) 3.92 0.15 0.07"]}, "initial-state_shifts_in_r²SCAN_of_the_cell's_95_O_other_than_a_hydroxyl's": {"mean_change_from_the_perfect_film_of_the_13_within_4_Å_eV": 0.21, "greatest_eV": {"here": 0.91, "at_the_same_sites_in_the_perfect_film": 0.91}, "number_over_+0.8_eV": {"here": 2, "at_the_same_sites_in_the_perfect_film": 1}}, "rough_addition_to_the_shifts_beside_the_defect_if_it_were_alone,_with_no_background_or_free_carriers,_as_a_point_charge_in_the_film's_calculated_static_permittivity_eV": 0.23, "mean_seconds_for_one_hole_on_16_vCPUs,_with_the_last_two_starting_from_r²SCAN's_orbitals": {"the start in PBEsol": 301, "r²SCAN": 454, "LAK": 378, "HSE06": 2310}, "run_times": ["r²SCAN ground state, with core levels and field gradients, in VASP, 2 runs (168 to 169 atoms): 759 to 778 s each on 16 vCPUs (AMD EPYC, Intel Xeon).", "single points with a core hole in r²SCAN, then LAK, then HSE06, in VASP, 2 runs (169 atoms): 3,414 to 3,473 s each on 16 vCPUs (Intel Xeon).", "LAK ground state, with core levels and field gradients, in VASP (169 atoms): 831 s on 16 vCPUs (AMD EPYC).", "HSE06 ground state, with core levels and field gradients, in VASP (169 atoms): 3,423 s on 16 vCPUs (Intel Xeon)."]}